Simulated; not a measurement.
{"formula": "YZr5O12", "space_group": "P1", "property": "band gap", "method": {"name": "HSE06, without phonons or spin–orbit coupling", "program": "dft", "known_error": "We have no test on such magnets, and in our tests on 44 magnetic insulators of 3d metals HSE06 missed the measured gap by 0.7 eV on average."}, "notes": ["The least direct gap is taken within one spin.", "HSE06's band edges were sought on its k-mesh, at points where the ground state's bands lie at or near their edges, and where its own levels pointed to a narrower gap. So a place that symmetry doesn't fix is usually taken from those bands, and is only rough.", "Coordinates of k are in the reciprocal axes of the conventional cell.", "The remaining notes are on the crystal's structure and ground state.", "r²SCAN can choose the wrong magnetic order, or give one to a crystal that really has none."], "structure": {"cell": {"a": 5.208, "b": 6.372, "c": 7.371, "alpha": 107.68, "beta": 90.59, "gamma": 113.01}, "sites": [["Y", "1a", 0, 0, 0], ["Zr", "1a", 0.0631, 0.0391, 0.5143], ["Zr", "1a", 0.346, 0.7063, 0.1787], ["Zr", "1a", 0.3553, 0.6761, 0.6393], ["Zr", "1a", 0.6889, 0.318, 0.839], ["Zr", "1a", 0.6961, 0.3375, 0.3588], ["O", "1a", 0.0029, 0.6427, 0.9738], ["O", "1a", 0.0753, 0.6946, 0.4027], ["O", "1a", 0.2668, 0.974, 0.7522], ["O", "1a", 0.2939, 0.0556, 0.2571], ["O", "1a", 0.3798, 0.399, 0.0015], ["O", "1a", 0.453, 0.3384, 0.6125], ["O", "1a", 0.5006, 0.5799, 0.3836], ["O", "1a", 0.532, 0.7352, 0.9198], ["O", "1a", 0.7491, 0.9858, 0.3006], ["O", "1a", 0.7742, 0.0038, 0.7105], ["O", "1a", 0.804, 0.2677, 0.0912], ["O", "1a", 0.9709, 0.3797, 0.5941]], "relaxed_in": "r²SCAN", "starting_structure": "a calculated one from the Alexandria database"}, "values": {"band_gap_eV": 2.2, "gap_type": "indirect", "valence_top_at": "near k = (0.27, 0.28, −0.44)", "conduction_bottom_at": "zone-boundary point k = (0.5, 0, 0)", "least_direct_gap_eV": 2.25, "least_direct_gap_at": "near k = (0.3, 0.22, −0.39)", "sizes_of_the_largest_moments_within_atomic_spheres_μB": {"O": 0.48}}, "ground_state": {"method": "r²SCAN", "program": "dft", "energy_above_hull_meV_per_atom": 87, "band_gap_eV": 0.99, "magnetic_order": "ferromagnetic"}, "notes_on_the_results": {"notes": ["Both edges belong to the minority spin.", "The remaining notes are on the crystal's structure and ground state.", "The crystal's relaxation began in space group C2 with 18 atoms in the primitive cell, and didn't keep that symmetry."]}, "run_times": {"this_property": ["HSE06 single point with band energies (18 atoms, 48 k-points, bands at 7 k-points, spin-polarised): 1.9 min on 16 vCPUs (AMD EPYC)."]}}